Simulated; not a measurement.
{"formula": "MgRh4Ga3", "space_group": "Pmmm", "property": "plasma frequency and Fermi velocity", "method": {"name": "r²SCAN", "program": "The DFT code and BoltzTraP2 26.3.1", "known_error": "In our tests on 28 metals, its plasma frequencies missed the measured ones by 13% in the median and were mostly too high, most of all in the magnets Fe and FeSn, at 1.7 and 2.6 times the measured."}, "notes": ["BoltzTraP2 interpolated the bands from 322 irreducible k-points. The sums over the Fermi surface are at 300 K, without spin–orbit coupling. The plasma frequency is Drude's, unscreened. All electrons are taken to have one mean free path λ, which isn't calculated. Correlations that make electrons heavier are left out."], "values": {"plasma_frequency_eV": 4.46, "rms_fermi_velocity_1e5_m_per_s": 7.46, "resistivity_times_mean_free_path_1e-16_ohm_m2": 22.4, "lowest_plasma_frequency_eV": 4.26, "highest_plasma_frequency_eV": 4.59, "resistivity_times_mean_free_path_along_best_axis_1e-16_ohm_m2": 20.9, "resistivity_times_mean_free_path_along_worst_axis_1e-16_ohm_m2": 25.4}, "structure": {"cell": {"a": 3.016, "b": 4.262, "c": 8.523}, "sites": [["Mg", "1a", 0, 0, 0], ["Rh", "1f", 0.5, 0.5, 0], ["Rh", "1h", 0.5, 0.5, 0.5], ["Rh", "2s", 0.5, 0, 0.261], ["Ga", "1c", 0, 0, 0.5], ["Ga", "2r", 0, 0.5, 0.2444]], "relaxed_in": "r²SCAN", "starting_structure": "a calculated one from the Alexandria database"}, "ground_state": {"method": "r²SCAN", "program": "dft", "energy_above_hull_meV_per_atom": 14, "magnetic_order": "none"}, "notes_on_the_results": {"notes": ["The plasma frequency is 4.59 eV along b, 4.53 along a and 4.26 along c, with a root mean square of 4.46. On their own k-mesh, these sums have 0.19 states per eV and atom at the Fermi level.", "The resistivity times λ is 20.9 × 10⁻¹⁶ Ω m² along b, 21.3 along a and 25.4 along c, with a harmonic mean of 22.4.", "The remaining notes are on the crystal's structure and ground state.", "The crystal lies 14 meV per atom above another structure of this formula, one built by analogy with a form of HoRh₄Ga₃, in space group R-3m."]}, "run_times": {"this_property": ["r²SCAN single point with band energies (8 atoms, 420 k-points, bands at 130 k-points): 16 s on 4 vCPUs (AMD EPYC).", "r²SCAN single point with band energies, 2 runs (8 atoms, 420 k-points): 8 s (bands at 322 k-points) and 9 s (bands at 320 k-points) on 16 vCPUs (AMD EPYC).", "BoltzTraP2, band interpolation and Boltzmann transport, 2 runs (8 atoms, 7 bands): 12 s (130 irreducible k-points) and 15 s (322 irreducible k-points) on 4 vCPUs (AMD EPYC).", "Together these used 7.4 vCPU-minutes."]}}